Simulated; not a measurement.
{"material": "amorphous Sc₀.₅Si₀.₅O₁.₅N₀.₁₇ on 4H-SiC", "family": "amorphous insulators on GaN and silicon carbide", "design": {"channel": "4H-SiC", "host": "Sc", "guest": "Si", "share": 0.5, "nitrogen": 0.1}, "what": "one periodic stack of amorphous Sc₀.₅Si₀.₅O₁.₅N₀.₁₇ and 4H-SiC(0001), with two interfaces", "formula": "Sc20C120H24N8O70Si140", "method": "Quenched from the melt with the learned potential PET-MAD, and partly relaxed in r²SCAN with the channel's inner planes held. The barriers use this stack's line-up, HSE06 edges for the channel, and dielectric-dependent PBE0 edges for the vibrating glass. The channel is two mirrored halves, whose backs are capped with hydrogen and face each other across a gap.", "check_against_measurements": {"summary": "Barriers for holes were compared with 18 photoemission values from three groups, mostly of simple oxides on GaN. A change of insulator within one group's values was 0.63 eV off, against 1.03 eV for predicting no change, but among the metal oxides alone it was hardly better than predicting no change. Barriers for electrons failed the same check (1.6 eV off, no better than no change), and oxynitrides, the interface's own dipole and the other properties are unchecked.", "properties": {"barrier for holes": {"bar": "missed, with an error in a change of 0.63 eV, where 0.5 was allowed and predicting no change gives 1.03", "least_change_taken_as_resolved": "0.65 eV"}}, "failed": {"barrier for electrons": "an error in a change of 1.63 eV, against a bar of 0.50 and 1.60 for predicting no change"}}, "known_limit": "Against 12 measured cases on GaN and SiC, ten of this method's conduction edges were within about 0.8 eV, as often high as low. MgO's was about 3 eV too low, and that of an oxide of Al and Ti 1.5 eV too high. So a change in the barrier for electrons between insulators was no better than predicting none.", "caveats": ["By our own rule, a cell is partly crystallised if its cations' strongest Bragg peak is over half a perfect crystal's. Glassy ones have 0.15 to 0.4 of it, and some lie between.", "The hybrid's gaps of these glasses can miss those of real films by about 2 eV either way. Silica's is 9.9 eV against a measured 8.9 (Afanas'ev and Stesmans, 2000), and MgO's barriers on GaN are 2.3 eV for holes and 0.1 for electrons, against a measured 1.2 and 2.8 (Supardan and colleagues, 2019)."], "against_photoemission": "This very pair wasn't compared. In the check's SiO₂ on 4H-SiC, the insulator's conduction edge over the channel's valence edge is 0.13 eV above one group's measured value, and the barrier for holes is 0.88 eV above one group's measured value. Nitrogen moves the valence edge, and this design may miss by another amount.", "quench_ps": 13.8, "partly_crystallised": false, "strongest_bragg_peak_of_the_cations": 0.215, "barriers_ev": {"electrons": 1.163, "holes": 2.275}, "r2scan_gap_at_one_k_point_ev": 2.543, "largest_force_left_ev_angstrom": 0.054, "structure_from_learned_potential": {"lattice_angstrom": [[9.228, 5.328, 0.0], [-9.228, 5.328, 0.0], [0.0, 0.0, 45.664]], "sites_fractional": [["Si", 0.9968, 0.4997, 0.5985], ["Si", 0.1667, 0.8342, 0.5985], ["Si", 0.9908, 0.9925, 0.6018], ["Si", 0.1562, 0.3284, 0.5986], ["Si", 0.3288, 0.6644, 0.5999], ["Si", 0.3301, 0.1658, 0.5994], ["Si", 0.4954, 0.4994, 0.601], ["Si", 0.6606, 0.8341, 0.5997], ["Si", 0.4945, 0.001, 0.5992], ["Si", 0.6658, 0.338, 0.6033], ["Si", 0.8323, 0.6655, 0.5987], ["Si", 0.8287, 0.1679, 0.6007], ["C", 0.1636, 0.6666, 0.586], ["C", 0.3311, 0.0012, 0.5848], ["C", 0.1596, 0.1608, 0.5874], ["C", 0.3288, 0.4962, 0.5863], ["C", 0.4945, 0.834, 0.5861], ["C", 0.4983, 0.3342, 0.5878], ["C", 0.6633, 0.666, 0.587], ["C", 0.831, 0.0008, 0.587], ["C", 0.6619, 0.1683, 0.5873], ["C", 0.8294, 0.4994, 0.5857], ["C", 0.9981, 0.8331, 0.5863], ["C", 0.994, 0.3319, 0.5849], ["Si", 0.1662, 0.6665, 0.5447], ["Si", 0.3334, 0.0003, 0.5442], ["Si", 0.1649, 0.1649, 0.5453], ["Si", 0.3328, 0.4993, 0.5451], ["Si", 0.4991, 0.8338, 0.5449], ["Si", 0.5004, 0.3336, 0.5456], ["Si", 0.6656, 0.6662, 0.5452], ["Si", 0.8334, 0.0006, 0.5454], ["Si", 0.6659, 0.1674, 0.5455], ["Si", 0.8321, 0.4993, 0.5448], ["Si", 0.9997, 0.8337, 0.5448], ["Si", 0.9987, 0.3329, 0.5445], ["C", 0.1667, 0.5, 0.5313], ["C", 0.3333, 0.8333, 0.5313], ["C", 0.1667, 1.0, 0.5313], ["C", 0.3333, 0.3333, 0.5313], ["C", 0.5, 0.6667, 0.5313], ["C", 0.5, 0.1667, 0.5313], ["C", 0.6667, 0.5, 0.5313], ["C", 0.8333, 0.8333, 0.5313], ["C", 0.6667, 1.0, 0.5313], ["C", 0.8333, 0.3333, 0.5313], ["C", 0.0, 0.6667, 0.5313], ["C", 0.0, 0.1667, 0.5313], ["Si", 0.1667, 0.5, 0.4898], ["Si", 0.3333, 0.8333, 0.4898], ["Si", 0.1667, 1.0, 0.4898], ["Si", 0.3333, 0.3333, 0.4898], ["Si", 0.5, 0.6667, 0.4898], ["Si", 0.5, 0.1667, 0.4898], ["Si", 0.6667, 0.5, 0.4898], ["Si", 0.8333, 0.8333, 0.4898], ["Si", 0.6667, 1.0, 0.4898], ["Si", 0.8333, 0.3333, 0.4898], ["Si", 0.0, 0.6667, 0.4898], ["Si", 0.0, 0.1667, 0.4898], ["C", 0.1667, 0.6667, 0.476], ["C", 0.3333, 0.0, 0.476], ["C", 0.1667, 0.1667, 0.476], ["C", 0.3333, 0.5, 0.476], ["C", 0.5, 0.8333, 0.476], ["C", 0.5, 0.3333, 0.476], ["C", 0.6667, 0.6667, 0.476], ["C", 0.8333, 0.0, 0.476], ["C", 0.6667, 0.1667, 0.476], ["C", 0.8333, 0.5, 0.476], ["C", 0.0, 0.8333, 0.476], ["C", 0.0, 0.3333, 0.476], ["Si", 0.1667, 0.6667, 0.4347], ["Si", 0.3333, 0.0, 0.4347], ["Si", 0.1667, 0.1667, 0.4347], ["Si", 0.3333, 0.5, 0.4347], ["Si", 0.5, 0.8333, 0.4347], ["Si", 0.5, 0.3333, 0.4347], ["Si", 0.6667, 0.6667, 0.4347], ["Si", 0.8333, 0.0, 0.4347], ["Si", 0.6667, 0.1667, 0.4347], ["Si", 0.8333, 0.5, 0.4347], ["Si", 0.0, 0.8333, 0.4347], ["Si", 0.0, 0.3333, 0.4347], ["C", 1.0, 0.5, 0.421], ["C", 0.1667, 0.8333, 0.421], ["C", 0.0, 0.0, 0.421], ["C", 0.1667, 0.3333, 0.421], ["C", 0.3333, 0.6667, 0.421], ["C", 0.3333, 0.1667, 0.421], ["C", 0.5, 0.5, 0.421], ["C", 0.6667, 0.8333, 0.421], ["C", 0.5, 1.0, 0.421], ["C", 0.6667, 0.3333, 0.421], ["C", 0.8333, 0.6667, 0.421], ["C", 0.8333, 0.1667, 0.421], ["Si", 1.0, 0.5, 0.3796], ["Si", 0.1667, 0.8333, 0.3796], ["Si", 0.0, 0.0, 0.3796], ["Si", 0.1667, 0.3333, 0.3796], ["Si", 0.3333, 0.6667, 0.3796], ["Si", 0.3333, 0.1667, 0.3796], ["Si", 0.5, 0.5, 0.3796], ["Si", 0.6667, 0.8333, 0.3796], ["Si", 0.5, 1.0, 0.3796], ["Si", 0.6667, 0.3333, 0.3796], ["Si", 0.8333, 0.6667, 0.3796], ["Si", 0.8333, 0.1667, 0.3796], ["C", 0.1667, 0.6667, 0.3658], ["C", 0.3333, 0.0, 0.3658], ["C", 0.1667, 0.1667, 0.3658], ["C", 0.3333, 0.5, 0.3658], ["C", 0.5, 0.8333, 0.3658], ["C", 0.5, 0.3333, 0.3658], ["C", 0.6667, 0.6667, 0.3658], ["C", 0.8333, 0.0, 0.3658], ["C", 0.6667, 0.1667, 0.3658], ["C", 0.8333, 0.5, 0.3658], ["C", 0.0, 0.8333, 0.3658], ["C", 0.0, 0.3333, 0.3658], ["H", 0.1667, 0.6667, 0.3423], ["H", 0.3333, 0.0, 0.3423], ["H", 0.1667, 0.1667, 0.3423], ["H", 0.3333, 0.5, 0.3423], ["H", 0.5, 0.8333, 0.3423], ["H", 0.5, 0.3333, 0.3423], ["H", 0.6667, 0.6667, 0.3423], ["H", 0.8333, 0.0, 0.3423], ["H", 0.6667, 0.1667, 0.3423], ["H", 0.8333, 0.5, 0.3423], ["H", 0.0, 0.8333, 0.3423], ["H", 0.0, 0.3333, 0.3423], ["Si", 0.0057, 0.5046, 0.9986], ["Si", 0.171, 0.8368, 0.0012], ["Si", 0.0056, 0.0068, 0.0003], ["Si", 0.176, 0.3372, 0.9992], ["Si", 0.3357, 0.6679, 0.9982], ["Si", 0.3338, 0.1698, 0.0011], ["Si", 0.5055, 0.5079, 0.0009], ["Si", 0.6745, 0.8422, 0.9993], ["Si", 0.501, 0.006, 0.9986], ["Si", 0.668, 0.3407, 0.0005], ["Si", 0.8404, 0.6715, 0.9992], ["Si", 0.8349, 0.1721, 0.9999], ["C", 0.1701, 0.6693, 0.0136], ["C", 0.3361, 0.0037, 0.014], ["C", 0.1699, 0.1709, 0.0146], ["C", 0.3378, 0.5048, 0.014], ["C", 0.5031, 0.838, 0.0117], ["C", 0.5008, 0.3378, 0.0141], ["C", 0.6739, 0.6736, 0.0132], ["C", 0.8375, 0.0066, 0.0139], ["C", 0.6676, 0.1711, 0.0134], ["C", 0.8388, 0.5048, 0.0131], ["C", 0.0035, 0.8374, 0.0136], ["C", 0.0056, 0.3376, 0.0122], ["Si", 0.1672, 0.6666, 0.0549], ["Si", 0.3341, 0.0006, 0.0553], ["Si", 0.1671, 0.1676, 0.0554], ["Si", 0.3338, 0.5008, 0.055], ["Si", 0.5004, 0.8341, 0.0542], ["Si", 0.4998, 0.334, 0.0553], ["Si", 0.6681, 0.6681, 0.0549], ["Si", 0.8339, 0.0011, 0.0551], ["Si", 0.6665, 0.167, 0.0549], ["Si", 0.8347, 0.501, 0.0548], ["Si", 0.0002, 0.8337, 0.0551], ["Si", 0.0012, 0.3342, 0.0545], ["C", 0.1667, 0.5, 0.0688], ["C", 0.3333, 0.8333, 0.0688], ["C", 0.1667, 1.0, 0.0688], ["C", 0.3333, 0.3333, 0.0688], ["C", 0.5, 0.6667, 0.0688], ["C", 0.5, 0.1667, 0.0688], ["C", 0.6667, 0.5, 0.0688], ["C", 0.8333, 0.8333, 0.0688], ["C", 0.6667, 1.0, 0.0688], ["C", 0.8333, 0.3333, 0.0688], ["C", 0.0, 0.6667, 0.0688], ["C", 0.0, 0.1667, 0.0688], ["Si", 0.1667, 0.5, 0.1103], ["Si", 0.3333, 0.8333, 0.1103], ["Si", 0.1667, 1.0, 0.1103], ["Si", 0.3333, 0.3333, 0.1103], ["Si", 0.5, 0.6667, 0.1103], ["Si", 0.5, 0.1667, 0.1103], ["Si", 0.6667, 0.5, 0.1103], ["Si", 0.8333, 0.8333, 0.1103], ["Si", 0.6667, 1.0, 0.1103], ["Si", 0.8333, 0.3333, 0.1103], ["Si", 0.0, 0.6667, 0.1103], ["Si", 0.0, 0.1667, 0.1103], ["C", 0.1667, 0.6667, 0.1241], ["C", 0.3333, 0.0, 0.1241], ["C", 0.1667, 0.1667, 0.1241], ["C", 0.3333, 0.5, 0.1241], ["C", 0.5, 0.8333, 0.1241], ["C", 0.5, 0.3333, 0.1241], ["C", 0.6667, 0.6667, 0.1241], ["C", 0.8333, 0.0, 0.1241], ["C", 0.6667, 0.1667, 0.1241], ["C", 0.8333, 0.5, 0.1241], ["C", 0.0, 0.8333, 0.1241], ["C", 0.0, 0.3333, 0.1241], ["Si", 0.1667, 0.6667, 0.1654], ["Si", 0.3333, 0.0, 0.1654], ["Si", 0.1667, 0.1667, 0.1654], ["Si", 0.3333, 0.5, 0.1654], ["Si", 0.5, 0.8333, 0.1654], ["Si", 0.5, 0.3333, 0.1654], ["Si", 0.6667, 0.6667, 0.1654], ["Si", 0.8333, 0.0, 0.1654], ["Si", 0.6667, 0.1667, 0.1654], ["Si", 0.8333, 0.5, 0.1654], ["Si", 0.0, 0.8333, 0.1654], ["Si", 0.0, 0.3333, 0.1654], ["C", 1.0, 0.5, 0.1791], ["C", 0.1667, 0.8333, 0.1791], ["C", 0.0, 0.0, 0.1791], ["C", 0.1667, 0.3333, 0.1791], ["C", 0.3333, 0.6667, 0.1791], ["C", 0.3333, 0.1667, 0.1791], ["C", 0.5, 0.5, 0.1791], ["C", 0.6667, 0.8333, 0.1791], ["C", 0.5, 1.0, 0.1791], ["C", 0.6667, 0.3333, 0.1791], ["C", 0.8333, 0.6667, 0.1791], ["C", 0.8333, 0.1667, 0.1791], ["Si", 1.0, 0.5, 0.2206], ["Si", 0.1667, 0.8333, 0.2206], ["Si", 0.0, 0.0, 0.2206], ["Si", 0.1667, 0.3333, 0.2206], ["Si", 0.3333, 0.6667, 0.2206], ["Si", 0.3333, 0.1667, 0.2206], ["Si", 0.5, 0.5, 0.2206], ["Si", 0.6667, 0.8333, 0.2206], ["Si", 0.5, 1.0, 0.2206], ["Si", 0.6667, 0.3333, 0.2206], ["Si", 0.8333, 0.6667, 0.2206], ["Si", 0.8333, 0.1667, 0.2206], ["C", 0.1667, 0.6667, 0.2344], ["C", 0.3333, 0.0, 0.2344], ["C", 0.1667, 0.1667, 0.2344], ["C", 0.3333, 0.5, 0.2344], ["C", 0.5, 0.8333, 0.2344], ["C", 0.5, 0.3333, 0.2344], ["C", 0.6667, 0.6667, 0.2344], ["C", 0.8333, 0.0, 0.2344], ["C", 0.6667, 0.1667, 0.2344], ["C", 0.8333, 0.5, 0.2344], ["C", 0.0, 0.8333, 0.2344], ["C", 0.0, 0.3333, 0.2344], ["H", 0.1667, 0.6667, 0.2578], ["H", 0.3333, 0.0, 0.2578], ["H", 0.1667, 0.1667, 0.2578], ["H", 0.3333, 0.5, 0.2578], ["H", 0.5, 0.8333, 0.2578], ["H", 0.5, 0.3333, 0.2578], ["H", 0.6667, 0.6667, 0.2578], ["H", 0.8333, 0.0, 0.2578], ["H", 0.6667, 0.1667, 0.2578], ["H", 0.8333, 0.5, 0.2578], ["H", 0.0, 0.8333, 0.2578], ["H", 0.0, 0.3333, 0.2578], ["O", 0.1391, 0.3177, 0.6341], ["N", 0.692, 0.3627, 0.6411], ["O", 0.8551, 0.7803, 0.7624], ["Sc", 0.127, 0.1049, 0.8286], ["O", 0.6408, 0.5357, 0.7591], ["Si", 0.2435, 0.7939, 0.8922], ["O", 0.1174, 0.2766, 0.813], ["O", 0.8502, 0.8665, 0.9149], ["Sc", 0.9647, 0.8714, 0.8823], ["O", 0.1861, 0.7472, 0.7099], ["O", 0.1839, 0.1983, 0.8679], ["O", 0.5312, 0.5942, 0.8589], ["Sc", 0.1823, 0.4912, 0.9376], ["O", 0.8229, 0.1703, 0.9638], ["Sc", 0.6512, 0.5224, 0.6674], ["O", 0.0189, 0.5165, 0.9621], ["Sc", 0.5889, 0.287, 0.879], ["O", 0.3449, 0.6562, 0.7413], ["Si", 0.5752, 0.8918, 0.8962], ["O", 0.746, 0.734, 0.6775], ["Si", 0.153, 0.8793, 0.7025], ["O", 0.1691, 0.3399, 0.7515], ["O", 0.6926, 0.6551, 0.812], ["O", 0.323, 0.6516, 0.6347], ["O", 0.1879, 0.8566, 0.6343], ["O", 0.3224, 0.651, 0.963], ["O", 0.6273, 0.1594, 0.783], ["Sc", 0.0217, 0.2014, 0.7733], ["O", 0.5428, 0.731, 0.9076], ["O", 0.4897, 0.4954, 0.6376], ["O", 0.0278, 0.4583, 0.8061], ["O", 0.542, 0.2835, 0.7396], ["O", 0.8515, 0.6745, 0.9623], ["O", 0.1622, 0.728, 0.7823], ["Si", 0.6761, 0.5911, 0.8459], ["Sc", 0.2219, 0.9479, 0.7787], ["Sc", 0.4067, 0.349, 0.9378], ["O", 0.2926, 0.9998, 0.684], ["N", 0.1469, 0.8697, 0.9053], ["O", 0.4618, 0.2034, 0.9168], ["Sc", 0.9847, 0.1997, 0.6713], ["O", 0.5756, 0.8886, 0.7695], ["Si", 0.9792, 0.9427, 0.7547], ["O", 0.8099, 0.034, 0.6884], ["O", 0.9825, 0.495, 0.7502], ["O", 0.389, 0.0134, 0.7534], ["Sc", 0.6667, 0.2053, 0.9406], ["Si", 0.3713, 0.967, 0.8397], ["O", 0.3258, 0.167, 0.965], ["Sc", 0.2985, 0.4395, 0.7209], ["Si", 0.8403, 0.3462, 0.6495], ["Si", 0.6165, 0.4484, 0.7288], ["O", 0.4928, 0.0982, 0.8573], ["N", 0.0859, 0.0384, 0.7828], ["Sc", 0.9642, 0.5257, 0.7099], ["Sc", 0.8879, 0.0478, 0.939], ["O", 0.4931, 0.0217, 0.9623], ["N", 0.8239, 0.1835, 0.6381], ["Sc", 0.2995, 0.4805, 0.6563], ["Si", 0.1566, 0.4409, 0.8229], ["O", 0.2687, 0.5751, 0.6917], ["Sc", 0.0329, 0.6908, 0.9382], ["Si", 0.3438, 0.7298, 0.7094], ["O", 0.5067, 0.4663, 0.7062], ["Si", 0.1603, 0.3227, 0.8837], ["Si", 0.4812, 0.5651, 0.8927], ["Si", 0.892, 0.8095, 0.6588], ["N", 0.5016, 0.8604, 0.6978], ["O", 0.8756, 0.5827, 0.7916], ["O", 0.8449, 0.6747, 0.6349], ["O", 0.1753, 0.8405, 0.9649], ["O", 0.9189, 0.9827, 0.8472], ["O", 0.3053, 0.5674, 0.8093], ["O", 0.6344, 0.9041, 0.8624], ["O", 0.9687, 0.9636, 0.6391], ["O", 0.8252, 0.6953, 0.8635], ["Sc", 0.6357, 0.9674, 0.6627], ["O", 0.7611, 0.5005, 0.7078], ["O", 0.1991, 0.3441, 0.9635], ["O", 0.0127, 0.0187, 0.965], ["O", 0.014, 0.8108, 0.6811], ["O", 0.7103, 0.0402, 0.911], ["O", 0.3287, 0.1452, 0.6353], ["O", 0.6356, 0.4258, 0.847], ["O", 0.1479, 0.4293, 0.8582], ["O", 0.1865, 0.3088, 0.6882], ["O", 0.6962, 0.8531, 0.9634], ["O", 0.7514, 0.0328, 0.8118], ["Si", 0.322, 0.0012, 0.6491], ["O", 0.9007, 0.03, 0.7434], ["Sc", 0.6935, 0.6931, 0.9394], ["Si", 0.0129, 0.5657, 0.7828], ["N", 0.011, 0.2541, 0.9072], ["O", 0.4716, 0.0017, 0.6369], ["O", 0.6641, 0.3499, 0.9652], ["O", 0.9843, 0.4869, 0.634], ["O", 0.0999, 0.9246, 0.7326], ["Si", 0.5549, 0.1458, 0.7498], ["Sc", 0.3225, 0.0141, 0.9374], ["Sc", 0.3622, 0.7242, 0.7821], ["O", 0.2684, 0.8123, 0.8565], ["O", 0.4206, 0.8877, 0.9031], ["O", 0.4487, 0.9197, 0.8126], ["O", 0.8381, 0.1777, 0.859], ["N", 0.3112, 0.4405, 0.9045], ["N", 0.765, 0.3123, 0.9022], ["Sc", 0.684, 0.9601, 0.7258], ["O", 0.1618, 0.6358, 0.9083], ["O", 0.5819, 0.5127, 0.9104], ["Si", 0.6067, 0.0071, 0.7948], ["O", 0.2607, 0.0082, 0.8224], ["Si", 0.8507, 0.2255, 0.8933], ["Si", 0.7868, 0.0186, 0.8461], ["Si", 0.7643, 0.6374, 0.7825], ["O", 0.6538, 0.8422, 0.6345], ["O", 0.6652, 0.1309, 0.7284], ["O", 0.5187, 0.5198, 0.9648], ["O", 0.9106, 0.3597, 0.6827]]}, "structure_after_r2scan": {"lattice_angstrom": [[9.228, 5.328, 0.0], [-9.228, 5.328, 0.0], [0.0, 0.0, 45.664]], "sites_fractional": [["Si", 0.9967, 0.4973, 0.5989], ["Si", 0.1664, 0.8319, 0.5987], ["Si", 0.9909, 0.9909, 0.6016], ["Si", 0.1561, 0.3262, 0.5986], ["Si", 0.3288, 0.6624, 0.6004], ["Si", 0.3301, 0.1636, 0.5997], ["Si", 0.4961, 0.4973, 0.6012], ["Si", 0.6612, 0.8315, 0.5999], ["Si", 0.4946, 0.9987, 0.5992], ["Si", 0.6662, 0.3357, 0.6034], ["Si", 0.8325, 0.6641, 0.5989], ["Si", 0.8281, 0.1647, 0.6006], ["C", 0.1636, 0.6645, 0.5864], ["C", 0.3309, 0.9992, 0.585], ["C", 0.1603, 0.1593, 0.5875], ["C", 0.329, 0.4947, 0.5866], ["C", 0.4949, 0.8318, 0.5864], ["C", 0.4981, 0.3319, 0.588], ["C", 0.6636, 0.6641, 0.587], ["C", 0.8308, 0.9983, 0.5869], ["C", 0.6617, 0.1661, 0.5873], ["C", 0.83, 0.4982, 0.586], ["C", 0.9983, 0.8315, 0.5865], ["C", 0.9942, 0.3302, 0.5851], ["Si", 0.1661, 0.6661, 0.5449], ["Si", 0.3334, 0.0, 0.5443], ["Si", 0.1649, 0.1646, 0.5453], ["Si", 0.3328, 0.499, 0.5452], ["Si", 0.499, 0.8333, 0.5451], ["Si", 0.5004, 0.3332, 0.5457], ["Si", 0.6657, 0.6657, 0.5453], ["Si", 0.8335, 0.0003, 0.5454], ["Si", 0.6658, 0.167, 0.5455], ["Si", 0.8322, 0.4991, 0.545], ["Si", 0.9997, 0.8333, 0.5449], ["Si", 0.9987, 0.3326, 0.5446], ["C", 0.1667, 0.5, 0.5313], ["C", 0.3333, 0.8333, 0.5313], ["C", 0.1667, 1.0, 0.5313], ["C", 0.3333, 0.3333, 0.5313], ["C", 0.5, 0.6667, 0.5313], ["C", 0.5, 0.1667, 0.5313], ["C", 0.6667, 0.5, 0.5313], ["C", 0.8333, 0.8333, 0.5313], ["C", 0.6667, 1.0, 0.5313], ["C", 0.8333, 0.3333, 0.5313], ["C", 0.0, 0.6667, 0.5313], ["C", 0.0, 0.1667, 0.5313], ["Si", 0.1667, 0.5, 0.4898], ["Si", 0.3333, 0.8333, 0.4898], ["Si", 0.1667, 1.0, 0.4898], ["Si", 0.3333, 0.3333, 0.4898], ["Si", 0.5, 0.6667, 0.4898], ["Si", 0.5, 0.1667, 0.4898], ["Si", 0.6667, 0.5, 0.4898], ["Si", 0.8333, 0.8333, 0.4898], ["Si", 0.6667, 1.0, 0.4898], ["Si", 0.8333, 0.3333, 0.4898], ["Si", 0.0, 0.6667, 0.4898], ["Si", 0.0, 0.1667, 0.4898], ["C", 0.1667, 0.6667, 0.476], ["C", 0.3333, 0.0, 0.476], ["C", 0.1667, 0.1667, 0.476], ["C", 0.3333, 0.5, 0.476], ["C", 0.5, 0.8333, 0.476], ["C", 0.5, 0.3333, 0.476], ["C", 0.6667, 0.6667, 0.476], ["C", 0.8333, 0.0, 0.476], ["C", 0.6667, 0.1667, 0.476], ["C", 0.8333, 0.5, 0.476], ["C", 0.0, 0.8333, 0.476], ["C", 0.0, 0.3333, 0.476], ["Si", 0.1667, 0.6667, 0.4347], ["Si", 0.3333, 0.0, 0.4347], ["Si", 0.1667, 0.1667, 0.4347], ["Si", 0.3333, 0.5, 0.4347], ["Si", 0.5, 0.8333, 0.4347], ["Si", 0.5, 0.3333, 0.4347], ["Si", 0.6667, 0.6667, 0.4347], ["Si", 0.8333, 0.0, 0.4347], ["Si", 0.6667, 0.1667, 0.4347], ["Si", 0.8333, 0.5, 0.4347], ["Si", 0.0, 0.8333, 0.4347], ["Si", 0.0, 0.3333, 0.4347], ["C", 1.0, 0.5, 0.421], ["C", 0.1667, 0.8333, 0.421], ["C", 0.0, 0.0, 0.421], ["C", 0.1667, 0.3333, 0.421], ["C", 0.3333, 0.6667, 0.421], ["C", 0.3333, 0.1667, 0.421], ["C", 0.5, 0.5, 0.421], ["C", 0.6667, 0.8333, 0.421], ["C", 0.5, 1.0, 0.421], ["C", 0.6667, 0.3333, 0.421], ["C", 0.8333, 0.6667, 0.421], ["C", 0.8333, 0.1667, 0.421], ["Si", 1.0, 0.5, 0.3796], ["Si", 0.1667, 0.8333, 0.3796], ["Si", 0.0, 0.0, 0.3796], ["Si", 0.1667, 0.3333, 0.3796], ["Si", 0.3333, 0.6667, 0.3796], ["Si", 0.3333, 0.1667, 0.3796], ["Si", 0.5, 0.5, 0.3796], ["Si", 0.6667, 0.8333, 0.3796], ["Si", 0.5, 1.0, 0.3796], ["Si", 0.6667, 0.3333, 0.3796], ["Si", 0.8333, 0.6667, 0.3796], ["Si", 0.8333, 0.1667, 0.3796], ["C", 0.1667, 0.6667, 0.3658], ["C", 0.3333, 0.0, 0.3658], ["C", 0.1667, 0.1667, 0.3658], ["C", 0.3333, 0.5, 0.3658], ["C", 0.5, 0.8333, 0.3658], ["C", 0.5, 0.3333, 0.3658], ["C", 0.6667, 0.6667, 0.3658], ["C", 0.8333, 0.0, 0.3658], ["C", 0.6667, 0.1667, 0.3658], ["C", 0.8333, 0.5, 0.3658], ["C", 0.0, 0.8333, 0.3658], ["C", 0.0, 0.3333, 0.3658], ["H", 0.1667, 0.6667, 0.3423], ["H", 0.3333, 0.0, 0.3423], ["H", 0.1667, 0.1667, 0.3423], ["H", 0.3333, 0.5, 0.3423], ["H", 0.5, 0.8333, 0.3423], ["H", 0.5, 0.3333, 0.3423], ["H", 0.6667, 0.6667, 0.3423], ["H", 0.8333, 0.0, 0.3423], ["H", 0.6667, 0.1667, 0.3423], ["H", 0.8333, 0.5, 0.3423], ["H", 0.0, 0.8333, 0.3423], ["H", 0.0, 0.3333, 0.3423], ["Si", 0.0056, 0.5022, 0.999], ["Si", 0.1704, 0.8347, 0.0015], ["Si", 0.0055, 0.0039, 0.0008], ["Si", 0.1723, 0.3346, 0.0001], ["Si", 0.3355, 0.6658, 0.9988], ["Si", 0.3327, 0.1674, 0.0009], ["Si", 0.504, 0.5056, 0.001], ["Si", 0.6742, 0.8396, 0.9995], ["Si", 0.5008, 0.0028, 0.999], ["Si", 0.6658, 0.3377, 0.0], ["Si", 0.8403, 0.6688, 0.9996], ["Si", 0.835, 0.1696, 0.0001], ["C", 0.1699, 0.6678, 0.0138], ["C", 0.3359, 0.002, 0.014], ["C", 0.1697, 0.1688, 0.0147], ["C", 0.3369, 0.5026, 0.0142], ["C", 0.5032, 0.8359, 0.0119], ["C", 0.4999, 0.3358, 0.014], ["C", 0.6733, 0.6713, 0.0133], ["C", 0.8373, 0.0044, 0.014], ["C", 0.6674, 0.1696, 0.0132], ["C", 0.8371, 0.5013, 0.0129], ["C", 0.0033, 0.835, 0.0139], ["C", 0.0034, 0.3354, 0.013], ["Si", 0.1671, 0.6663, 0.055], ["Si", 0.3338, 0.0003, 0.0552], ["Si", 0.1672, 0.1672, 0.0555], ["Si", 0.3338, 0.5004, 0.0551], ["Si", 0.5004, 0.8337, 0.0543], ["Si", 0.4995, 0.3335, 0.0552], ["Si", 0.6681, 0.6677, 0.0549], ["Si", 0.8338, 0.0008, 0.0551], ["Si", 0.6665, 0.1669, 0.0548], ["Si", 0.8342, 0.5001, 0.0547], ["Si", 0.0001, 0.8332, 0.0552], ["Si", 0.0005, 0.3338, 0.0547], ["C", 0.1667, 0.5, 0.0688], ["C", 0.3333, 0.8333, 0.0688], ["C", 0.1667, 1.0, 0.0688], ["C", 0.3333, 0.3333, 0.0688], ["C", 0.5, 0.6667, 0.0688], ["C", 0.5, 0.1667, 0.0688], ["C", 0.6667, 0.5, 0.0688], ["C", 0.8333, 0.8333, 0.0688], ["C", 0.6667, 1.0, 0.0688], ["C", 0.8333, 0.3333, 0.0688], ["C", 0.0, 0.6667, 0.0688], ["C", 0.0, 0.1667, 0.0688], ["Si", 0.1667, 0.5, 0.1103], ["Si", 0.3333, 0.8333, 0.1103], ["Si", 0.1667, 1.0, 0.1103], ["Si", 0.3333, 0.3333, 0.1103], ["Si", 0.5, 0.6667, 0.1103], ["Si", 0.5, 0.1667, 0.1103], ["Si", 0.6667, 0.5, 0.1103], ["Si", 0.8333, 0.8333, 0.1103], ["Si", 0.6667, 1.0, 0.1103], ["Si", 0.8333, 0.3333, 0.1103], ["Si", 0.0, 0.6667, 0.1103], ["Si", 0.0, 0.1667, 0.1103], ["C", 0.1667, 0.6667, 0.1241], ["C", 0.3333, 0.0, 0.1241], ["C", 0.1667, 0.1667, 0.1241], ["C", 0.3333, 0.5, 0.1241], ["C", 0.5, 0.8333, 0.1241], ["C", 0.5, 0.3333, 0.1241], ["C", 0.6667, 0.6667, 0.1241], ["C", 0.8333, 0.0, 0.1241], ["C", 0.6667, 0.1667, 0.1241], ["C", 0.8333, 0.5, 0.1241], ["C", 0.0, 0.8333, 0.1241], ["C", 0.0, 0.3333, 0.1241], ["Si", 0.1667, 0.6667, 0.1654], ["Si", 0.3333, 0.0, 0.1654], ["Si", 0.1667, 0.1667, 0.1654], ["Si", 0.3333, 0.5, 0.1654], ["Si", 0.5, 0.8333, 0.1654], ["Si", 0.5, 0.3333, 0.1654], ["Si", 0.6667, 0.6667, 0.1654], ["Si", 0.8333, 0.0, 0.1654], ["Si", 0.6667, 0.1667, 0.1654], ["Si", 0.8333, 0.5, 0.1654], ["Si", 0.0, 0.8333, 0.1654], ["Si", 0.0, 0.3333, 0.1654], ["C", 1.0, 0.5, 0.1791], ["C", 0.1667, 0.8333, 0.1791], ["C", 0.0, 0.0, 0.1791], ["C", 0.1667, 0.3333, 0.1791], ["C", 0.3333, 0.6667, 0.1791], ["C", 0.3333, 0.1667, 0.1791], ["C", 0.5, 0.5, 0.1791], ["C", 0.6667, 0.8333, 0.1791], ["C", 0.5, 1.0, 0.1791], ["C", 0.6667, 0.3333, 0.1791], ["C", 0.8333, 0.6667, 0.1791], ["C", 0.8333, 0.1667, 0.1791], ["Si", 1.0, 0.5, 0.2206], ["Si", 0.1667, 0.8333, 0.2206], ["Si", 0.0, 0.0, 0.2206], ["Si", 0.1667, 0.3333, 0.2206], ["Si", 0.3333, 0.6667, 0.2206], ["Si", 0.3333, 0.1667, 0.2206], ["Si", 0.5, 0.5, 0.2206], ["Si", 0.6667, 0.8333, 0.2206], ["Si", 0.5, 1.0, 0.2206], ["Si", 0.6667, 0.3333, 0.2206], ["Si", 0.8333, 0.6667, 0.2206], ["Si", 0.8333, 0.1667, 0.2206], ["C", 0.1667, 0.6667, 0.2344], ["C", 0.3333, 0.0, 0.2344], ["C", 0.1667, 0.1667, 0.2344], ["C", 0.3333, 0.5, 0.2344], ["C", 0.5, 0.8333, 0.2344], ["C", 0.5, 0.3333, 0.2344], ["C", 0.6667, 0.6667, 0.2344], ["C", 0.8333, 0.0, 0.2344], ["C", 0.6667, 0.1667, 0.2344], ["C", 0.8333, 0.5, 0.2344], ["C", 0.0, 0.8333, 0.2344], ["C", 0.0, 0.3333, 0.2344], ["H", 0.1667, 0.6667, 0.2578], ["H", 0.3333, 0.0, 0.2578], ["H", 0.1667, 0.1667, 0.2578], ["H", 0.3333, 0.5, 0.2578], ["H", 0.5, 0.8333, 0.2578], ["H", 0.5, 0.3333, 0.2578], ["H", 0.6667, 0.6667, 0.2578], ["H", 0.8333, 0.0, 0.2578], ["H", 0.6667, 0.1667, 0.2578], ["H", 0.8333, 0.5, 0.2578], ["H", 0.0, 0.8333, 0.2578], ["H", 0.0, 0.3333, 0.2578], ["O", 0.1395, 0.3136, 0.6341], ["N", 0.6918, 0.3573, 0.6416], ["O", 0.8638, 0.7603, 0.7624], ["Sc", 0.1335, 0.0895, 0.8289], ["O", 0.6424, 0.5178, 0.7594], ["Si", 0.2465, 0.7819, 0.8922], ["O", 0.1225, 0.2588, 0.813], ["O", 0.8553, 0.8568, 0.9154], ["Sc", 0.9672, 0.8596, 0.8825], ["O", 0.1858, 0.7367, 0.7096], ["O", 0.1902, 0.1812, 0.8682], ["O", 0.5385, 0.5792, 0.8591], ["Sc", 0.1912, 0.4884, 0.9385], ["O", 0.8239, 0.1644, 0.9639], ["Sc", 0.6542, 0.5173, 0.667], ["O", 0.0208, 0.5132, 0.9625], ["Sc", 0.5979, 0.2666, 0.8777], ["O", 0.3441, 0.6408, 0.7409], ["Si", 0.578, 0.8789, 0.8961], ["O", 0.7485, 0.7284, 0.6789], ["Si", 0.1562, 0.8714, 0.7022], ["O", 0.187, 0.3215, 0.7528], ["O", 0.7018, 0.6389, 0.8121], ["O", 0.3239, 0.6491, 0.6353], ["O", 0.1881, 0.8535, 0.6345], ["O", 0.3254, 0.6495, 0.9634], ["O", 0.6298, 0.1413, 0.7829], ["Sc", 0.0294, 0.1867, 0.773], ["O", 0.5448, 0.718, 0.9077], ["O", 0.4916, 0.4928, 0.6379], ["O", 0.0339, 0.4405, 0.8063], ["O", 0.5504, 0.2682, 0.7388], ["O", 0.8529, 0.6695, 0.9628], ["O", 0.1663, 0.7088, 0.7825], ["Si", 0.6829, 0.5756, 0.8461], ["Sc", 0.225, 0.9295, 0.7784], ["Sc", 0.4391, 0.3429, 0.9381], ["O", 0.2978, 0.9927, 0.6842], ["N", 0.1526, 0.8611, 0.9053], ["O", 0.4754, 0.1903, 0.9163], ["Sc", 0.985, 0.1873, 0.67], ["O", 0.5805, 0.8704, 0.7689], ["Si", 0.982, 0.925, 0.755], ["O", 0.8104, 0.0221, 0.6879], ["O", 0.9917, 0.4759, 0.7499], ["O", 0.3938, 0.9971, 0.7533], ["Sc", 0.6699, 0.1959, 0.9406], ["Si", 0.375, 0.9471, 0.839], ["O", 0.3287, 0.1626, 0.9645], ["Sc", 0.3003, 0.4249, 0.7206], ["Si", 0.8393, 0.3386, 0.6497], ["Si", 0.6211, 0.4341, 0.7286], ["O", 0.4985, 0.0769, 0.8566], ["N", 0.0875, 0.0193, 0.7834], ["Sc", 0.9697, 0.5127, 0.7099], ["Sc", 0.8914, 0.0402, 0.9394], ["O", 0.4941, 0.0152, 0.9627], ["N", 0.8215, 0.1761, 0.6381], ["Sc", 0.2988, 0.4757, 0.656], ["Si", 0.163, 0.4232, 0.8231], ["O", 0.2604, 0.5602, 0.6919], ["Sc", 0.0333, 0.6837, 0.9387], ["Si", 0.3423, 0.7162, 0.7091], ["O", 0.5103, 0.4528, 0.7064], ["Si", 0.1679, 0.3066, 0.8843], ["Si", 0.488, 0.5519, 0.8929], ["Si", 0.8919, 0.8082, 0.6592], ["N", 0.502, 0.8449, 0.6977], ["O", 0.8775, 0.5581, 0.7912], ["O", 0.8442, 0.6731, 0.6354], ["O", 0.1747, 0.8358, 0.9652], ["O", 0.9227, 0.969, 0.8475], ["O", 0.3118, 0.55, 0.8095], ["O", 0.6384, 0.8885, 0.8626], ["O", 0.9684, 0.9628, 0.6394], ["O", 0.83, 0.6801, 0.8642], ["Sc", 0.6347, 0.9602, 0.6625], ["O", 0.7682, 0.492, 0.7083], ["O", 0.1829, 0.337, 0.9647], ["O", 0.0131, 0.0111, 0.9656], ["O", 0.0171, 0.8136, 0.6811], ["O", 0.7123, 0.0267, 0.9111], ["O", 0.3293, 0.1421, 0.6358], ["O", 0.6415, 0.4098, 0.8471], ["O", 0.1556, 0.4121, 0.8584], ["O", 0.1831, 0.2971, 0.6882], ["O", 0.6978, 0.8491, 0.9636], ["O", 0.7527, 0.0136, 0.8117], ["Si", 0.3231, 0.9976, 0.649], ["O", 0.9027, 0.0113, 0.7438], ["Sc", 0.696, 0.6893, 0.9401], ["Si", 0.018, 0.5461, 0.7826], ["N", 0.0143, 0.2341, 0.9065], ["O", 0.4727, 0.9981, 0.6371], ["O", 0.6518, 0.3395, 0.9643], ["O", 0.983, 0.4804, 0.6345], ["O", 0.1064, 0.9138, 0.733], ["Si", 0.56, 0.1292, 0.7494], ["Sc", 0.325, 0.004, 0.9377], ["Sc", 0.3668, 0.7054, 0.782], ["O", 0.2719, 0.7952, 0.8565], ["O", 0.4235, 0.8744, 0.9032], ["O", 0.4519, 0.8991, 0.8121], ["O", 0.8387, 0.1618, 0.8586], ["N", 0.32, 0.4245, 0.9051], ["N", 0.773, 0.2994, 0.9022], ["Sc", 0.6869, 0.9401, 0.7251], ["O", 0.1634, 0.6252, 0.9085], ["O", 0.5956, 0.5087, 0.9109], ["Si", 0.6102, 0.9887, 0.7941], ["O", 0.2656, 0.9901, 0.822], ["Si", 0.8561, 0.2107, 0.8928], ["Si", 0.7894, 0.0026, 0.8459], ["Si", 0.7694, 0.6175, 0.7824], ["O", 0.6575, 0.8366, 0.6348], ["O", 0.6718, 0.113, 0.7288], ["O", 0.519, 0.5166, 0.965], ["O", 0.9093, 0.3479, 0.6827]]}, "definitions": "The barrier for holes is the channel's valence edge less the insulator's, and that for electrons is the insulator's conduction edge less the channel's. By our own rule, the glass's valence edge passes over one filled level for every 20 anions, which in oxides usually puts it 0.2 to 0.7 eV under the highest, and with nitrogen can put it further. Its conduction edge passes over up to as many empty levels that are spread over fewer than ten atoms.", "run_times": ["r²SCAN and HSE06 on the channel's crystal (8 atoms): 8 s on 16 vCPUs (Intel Xeon).", "melt, quench and vibrations of the glass with PET-MAD, 6 runs (112 atoms): 2,454 to 2,756 s each on 4 vCPUs (AMD EPYC).", "r²SCAN relaxation of the glass in the DFT code, 6 runs (112 atoms): 258 to 457 s each on 16 vCPUs (Intel Xeon).", "levels of the glass in the DFT code, once with HSE06 and twice with dielectric-dependent PBE0, 6 runs (112 atoms): 338 to 766 s each on 16 vCPUs (Intel Xeon).", "melt and quench of the insulator on the channel with PET-MAD, 10 runs (286 atoms): 580 to 1,514 s each on 16 vCPUs (AMD EPYC, Intel Xeon).", "r²SCAN relaxation of the stack in the DFT code, 10 runs (382 atoms): 245 to 644 s each on 16 vCPUs (Intel Xeon)."]}